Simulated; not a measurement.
{"formula": "Cr2P5O15", "space_group": "P2/c", "property": "band gap", "method": {"name": "HSE06, without phonons or spin–orbit coupling", "program": "dft", "known_error": "In our tests on 44 magnetic insulators of 3d metals, HSE06 missed the measured gap, mostly an edge of absorption, by 0.7 eV on average, and was usually too wide."}, "notes": ["Those differ slightly, which adds to the error of any difference between the runs, and can by itself fail a check.", "The least direct gap is taken within one spin.", "HSE06 can hold up moments and open a false gap in a compound that is really a metal, as many with one d electron or a mixed valence are.", "Coordinates of k are in the reciprocal axes of the conventional cell.", "The remaining notes are on the crystal's structure and ground state.", "r²SCAN+U can choose the wrong magnetic order, or give one to a crystal that really has none."], "caution": "The crystal's structure or ground state is in some doubt; see the notes after the results.", "structure": {"cell": {"a": 5.24, "b": 8.063, "c": 13.343, "beta": 106.52}, "sites": [["Cr", "4g", 0.0767, 0.2083, 0.4695], ["P", "2e", 0, 0.4324, 0.25], ["P", "4g", 0.3523, 0.3235, 0.893], ["P", "4g", 0.5075, -0.0149, 0.8591], ["O", "2f", 0.5, 0.0934, 0.25], ["O", "4g", 0.0689, 0.3421, 0.164], ["O", "4g", 0.1549, 0.3021, 0.9523], ["O", "4g", 0.2015, 0.0112, 0.582], ["O", "4g", 0.2466, 0.4454, 0.7972], ["O", "4g", 0.3541, 0.1246, 0.4091], ["O", "4g", 0.3575, 0.155, 0.8267], ["O", "4g", 0.3668, 0.3662, 0.5518]], "relaxed_in": "r²SCAN+U (U = 1 eV on Cr)", "starting_structure": "a calculated one from the Materials Project"}, "values": {"band_gap_eV": 0.62, "gap_type": "indirect", "valence_top_at": "Γ", "conduction_bottom_at": "zone-boundary point k = (0, 0.5, 0)", "least_direct_gap_eV": 0.66, "least_direct_gap_at": "zone-boundary point k = (0.5, 0, 0)", "sizes_of_the_largest_moments_within_atomic_spheres_μB": {"Cr": 2.81}}, "ground_state": {"method": "r²SCAN+U", "program": "dft", "energy_above_hull_meV_per_atom": 61, "band_gap_eV": 0.25, "magnetic_order": "ferromagnetic", "kind_of_order_is_decided_in_this_method": false}, "notes_on_the_results": {"notes": ["Both edges belong to the majority spin.", "The remaining notes are on the crystal's structure and ground state.", "The magnetic order is undecided, since the lowest states are too close to rank with confidence."]}, "run_times": {"this_property": ["HSE06 single point with band energies, 2 runs (44 atoms, 16 k-points, spin-polarised): 57 s (bands at 5 k-points) and 63 s (bands at 7 k-points) on 32 vCPUs (AMD EPYC).", "PBEsol+U single point (44 atoms, 6 k-points, spin-polarised): 14 s on 16 vCPUs (Intel Xeon).", "PBEsol+U single point (44 atoms, 6 k-points, spin-polarised): 21 s on 4 vCPUs (Intel Xeon 6975P-C).", "PBEsol+U search for the lowest filling of the orbitals (44 atoms, 6 k-points, spin-polarised, light settings): 1.8 min on 16 vCPUs (AMD EPYC).", "HSE06 single point with band energies (44 atoms, 16 k-points, bands at 7 k-points, spin-polarised): 6.0 min on 32 vCPUs (Intel Xeon).", "Together these used 4.8 vCPU-hours."]}}